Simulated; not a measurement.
{"formula": "Nb5Si3", "space_group": "I4/mcm", "property": "surface energy and work function", "of": {"face": "(1 0 0)", "termination": "Nb, with Si at 0.55 Å beneath it as cut"}, "method": {"name": "r²SCAN on a slab", "program": "dft", "known_error": "In our r²SCAN tests, work functions were 0.2 eV too low on average and up to 0.7 (37 faces of 16 crystals), and five elements' mean surface energies within 21% of measurement; compounds' are untested."}, "notes": ["The surface stress is rough: in our test on one face of a metal, it went from 0.8 to 1.9 N/m with the mesh and the thickness.", "The cut breaks 31.4 Nb–Si (2.66 to 2.93 Å) and 23.6 Nb–Nb (2.91 to 3.19 Å) bonds per nm², for the two new faces together.", "The slab is bare and stoichiometric. A learned potential (PET-OMat) chose its cut and starting positions, from which r²SCAN relaxed it. A reconstruction may have been missed, and no other thickness was tried.", "The remaining notes are on the crystal's structure and ground state.", "A real form can lie above another if it is made at high pressure or temperature. DFT can also misrank two forms, as r²SCAN puts rutile above anatase, and hcp Co above bcc."], "caution": "The crystal's structure or ground state is in some doubt; see the notes after the results.", "structure": {"cell": {"a": 10.05, "c": 5.063}, "sites": [["Nb", "4b", 0, 0.5, 0.25], ["Nb", "16k", 0.0761, 0.219, 0], ["Si", "4a", 0, 0, 0.25], ["Si", "8h", 0.1645, 0.6645, 0]], "relaxed_in": "r²SCAN", "starting_structure": "a measured one from the Crystallography Open Database", "slab": {"atoms": 48, "thickness_A": 15.1, "surface_cell": {"a": 5.06, "b": 10.05, "gamma": 90.0}}}, "values": {"surface_energy_J_per_m2": 2.65, "work_function_eV": 4.29, "tensile_surface_stress_averaged_over_directions_N_per_m": 2.5, "outer_atoms_move_out_from_slab_middle_A": {"Nb": -0.16}}, "ground_state": {"method": "r²SCAN", "program": "dft", "energy_above_hull_meV_per_atom": 44, "magnetic_order": "none"}, "notes_on_the_results": {"notes": ["The remaining notes are on the crystal's structure and ground state.", "The crystal lies 44 meV per atom above another structure of this formula, a measured one (COD 1528784) in space group I4/mcm too but with its atoms arranged differently."]}, "run_times": {"this_property": ["The learned potential PET-OMat, first guess at the structure, which DFT may not use (16 atoms): 15 s on 4 vCPUs (AMD EPYC).", "The learned potential PET-OMat, screening and relaxations of candidate slabs, 4 runs (at most 112 atoms): from 64 s (1 face) to 2.1 min (12 faces) on 16 vCPUs, summing to 5.6 min.", "r²SCAN relaxation in a fixed cell, 3 runs (cell with vacuum): from 34 s (32 atoms, 64 k-points, 6 steps) to 69 s (48 atoms, 32 k-points, 5 steps) on 16 vCPUs (AMD EPYC), summing to 2.8 min.", "r²SCAN single point, 5 runs: from 33 s (16 atoms, 1,210 k-points) to 66 s (48 atoms, 64 k-points, cell with vacuum) on 16 vCPUs (AMD EPYC), summing to 4.1 min.", "r²SCAN single point (16 atoms, 960 k-points): 2.8 min on 4 vCPUs (Intel Xeon Platinum 8259CL).", "Together these used 3.5 vCPU-hours.", "These runs were for 3 cuts of its faces together."]}}